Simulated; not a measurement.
{"formula": "TiSn7O16", "space_group": "Immm", "property": "pair of antisites", "of": {"defect": "Sn and Ti on each other's sites", "charge": 0}, "method": {"name": "r²SCAN supercell, relaxed in a fixed cell", "program": "dft", "known_error": "It wasn't checked against measurement; in seven tests a larger cell changed it by up to 0.34 eV, and may change it by more where the two atoms aren't neighbours or leave their sites."}, "notes": ["Two nearby atoms of unlike elements, from among Sn and Ti, were exchanged in a supercell of 120 atoms that repeats every 12.4 Å, and all atoms were relaxed in the fixed cell.", "Only the neutral defect was calculated, though in a crystal with a gap a charged one may cost less.", "An element's sites are numbered in the order in which the structure lists them.", "The values leave out spin–orbit coupling.", "The remaining notes are on the crystal's structure and ground state.", "The gap in r²SCAN is typically 20 to 30% too narrow, by our tests."], "structure": {"cell": {"a": 6.7, "b": 6.708, "c": 12.692}, "sites": [["Ti", "2a", 0, 0, 0], ["Sn", "2c", 0.5, 0.5, 0], ["Sn", "4i", 0, 0, 0.2474], ["Sn", "4j", 0.5, 0, 0.1236], ["Sn", "4j", 0.5, 0, 0.3757], ["O", "4e", 0.2988, 0, 0], ["O", "4f", 0.1955, 0.5, 0], ["O", "8l", 0, 0.1904, 0.1189], ["O", "8l", 0, 0.1944, 0.374], ["O", "8m", 0.3058, 0, 0.2499]], "relaxed_in": "r²SCAN", "starting_structure": "an ordered model of a disordered alloy, made by putting other elements into a structure from the Materials Project or the Crystallography Open Database and relaxing it with the learned potential PET-OMat"}, "values": {"energy_to_exchange_two_nearby_atoms_eV": -0.05}, "ground_state": {"method": "r²SCAN", "program": "dft", "energy_above_hull_meV_per_atom": 15, "magnetic_order": "none"}, "notes_on_the_results": {"notes": ["The cheapest pair is Sn1–Ti (4.74 Å), whose exchange takes −0.05 eV. Since that is below zero, the crystal is lower with some atoms exchanged than in this order.", "The mean distance to the atoms that were nearest to each site goes from 2.06 to 1.98 Å with Ti on Sn1's site (6 O) and from 1.99 to 2.06 Å with Sn on Ti's site (6 O).", "The crystal's gap in r²SCAN is 2.33 eV, and the swap leaves no level deep in it, and no free electrons or holes.", "A learned potential (PET-OMat) gave DFT its first guesses, and found no other low minimum by pushing the atoms around this pair, leaving aside any in which it goes back. Also relaxed: Sn2–Ti (3.14 Å), 0.01 eV higher; Sn3–Ti (3.70 Å), 0.03 eV higher; Sn4–Ti (3.71 Å), 0.03 eV higher."]}, "run_times": {"this_property": ["The learned potential PET-OMat, relaxations of a supercell with an antisite pair (120 atoms, 4 defect positions): 55 s on 16 vCPUs (AMD EPYC).", "r²SCAN relaxation in a fixed cell, 5 runs (120 atoms, 4 k-points): from 30 s to 38 s (both of those: 4 steps) on 16 vCPUs (AMD EPYC), summing to 2.9 min.", "r²SCAN single point, 12 runs (120 atoms): from 46 s (4 k-points, spin-polarised) to 97 s (16 k-points) on 16 vCPUs (AMD EPYC), summing to 12 min.", "r²SCAN single point, 2 runs (24 atoms): 9 s (20 k-points) and 18 s (80 k-points) on 4 vCPUs (AMD EPYC).", "Together these used 4.3 vCPU-hours.", "Its runs, timed or not, include those on the perfect crystal."]}}